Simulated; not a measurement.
{"formula": "ScCoRuIn", "space_group": "F-43m", "property": "relaxed structure and formation energy", "method": {"name": "r²SCAN", "program": "dft", "known_error": "On magnetic metals in our tests, it missed measured formation enthalpies by 0.08 eV per atom and volumes by 2% on average. Its competing phases and elements may have used any of our builds. Put on one zero, their energies agreed within 0.13 meV per atom in nine of ten, but about one magnetic run in fifty ended in another state."}, "notes": ["A learned potential took the relaxation's first steps, and DFT finished it. No distortion of lower symmetry was looked for, except any that an order of spins or orbitals brings, so the crystal may be unstable against one.", "The hull is built from a list of measured and predicted phases of these elements, in the same method. Most of those were relaxed by a learned potential and then loosely by DFT, which in a few left the potential's cell as it was.", "In our tests the cohesive energies of 22 transition metals missed by 0.4 eV per atom on average, and a compound carries its elements' errors in proportion.", "The states at the Fermi level are averaged over about 0.1 eV.", "Our list of phases has no other structure of this formula, so none was compared.", "r²SCAN puts the magnetic metals Cr, Fe and Co too low in energy beside many of their compounds, so one that has been made can seem unstable, most of all where that element is among its competing phases. In our tests, the formation energies of CoSb, Co₂P, Zr₂Co, HfCo₂, FeGe, FeSi and Cr₃Si lay about 0.1 to 0.2 eV per atom above measured ones, but those of Pt's alloys with Cr or Fe (CrPt₃, FePt, FePt₃ and Fe₃Pt) lay about as far below.", "r²SCAN can give a metal moments that are too large, or that the real one lacks, and can choose the wrong order."], "caution": "Some of these results are doubtful; see the notes after them.", "values": {"formation_energy_eV_per_atom": -0.257, "energy_above_hull_meV_per_atom": 119, "cohesive_energy_eV_per_atom": 4.62, "band_gap_eV": 0.0, "states_at_fermi_level_per_eV_per_atom": 0.77, "unenhanced_sommerfeld_coefficient_mJ_per_K2_per_mol_of_atoms": 1.81, "density_g_per_cm3": 8.29, "volume_Å3_per_atom": 16.02, "magnetic_order": "antiferromagnetic", "kind_of_order_is_decided_in_this_method": true, "net_moment_μB_per_formula_unit": 0.0, "dimensions_of_bonding": 3, "is_polar": false, "nearest_neighbours_Å": {"Ru–In": 2.75, "Sc–Co": 2.75}, "neighbours": {"Sc": "4 Co at 2.75 Å, 4 Ru at 2.75 Å and 6 In at 3.18 Å", "Co": "4 Sc at 2.75 Å, 4 In at 2.75 Å and 6 Ru at 3.18 Å", "Ru": "4 In at 2.75 Å, 4 Sc at 2.75 Å and 6 Co at 3.18 Å", "In": "4 Ru at 2.75 Å, 4 Co at 2.75 Å and 6 Sc at 3.18 Å"}, "lowest_mixture_of_other_formulas": [{"formula": "Sc3Ru2In", "space_group": "P4/mmm", "share_of_atoms": 0.462, "formation_energy_eV_per_atom": -0.643, "structure_is_from": "OQMD"}, {"formula": "Co", "share_of_atoms": 0.25}, {"formula": "RuIn3", "space_group": "P4_2/mnm", "share_of_atoms": 0.231, "formation_energy_eV_per_atom": -0.243, "structure_is_from": "the Materials Project"}, {"formula": "ScRu2", "space_group": "P6_3/mmc", "share_of_atoms": 0.058, "formation_energy_eV_per_atom": -0.404, "structure_is_from": "the Materials Project"}], "energy_above_that_mixture_meV_per_atom": 119}, "structure": {"cell": {"a": 6.352}, "sites": [["Sc", "4a", 0, 0, 0], ["Co", "4c", 0.25, 0.25, 0.25], ["Ru", "4d", 0.75, 0.75, 0.75], ["In", "4b", 0.5, 0.5, 0.5]], "relaxed_in": "r²SCAN", "before_relaxation": {"source": "a calculated one from the Open Quantum Materials Database", "space_group": "F-43m", "cell": {"a": 6.335}, "sites": [["Sc", "4a", 0, 0, 0], ["Co", "4c", 0.25, 0.25, 0.25], ["Ru", "4d", 0.75, 0.75, 0.75], ["In", "4b", 0.5, 0.5, 0.5]]}}, "notes_on_the_results": {"notes": ["The formation energy is relative to hcp Sc (ferromagnetic in r²SCAN, unlike the real metal; the moments lower that metal by about 40 meV per Sc atom), ferromagnetic fcc Co (lower in r²SCAN than its usual form), hcp Ru and tetragonal In.", "In its magnetic order, a distortion strains the crystal by up to 0.2%, which is averaged out in the structure that is given."]}, "run_times": {"relaxation_and_ground_state": ["The learned potential PET-OMat, first guess at the structure, which DFT may not use (4 atoms): 12 s on 4 vCPUs (Intel Xeon).", "r²SCAN single point, 7 runs: from 7 s (4 atoms, 9×9×9 k-mesh, light settings) to 55 s (8 atoms, 432 k-points, spin-polarised, light settings) on 4 vCPUs (Intel Xeon), summing to 2.9 min.", "r²SCAN single point, 2 runs (spin-polarised): 14 s (16 atoms, 216 k-points, light settings) and 14 s (8 atoms, 864 k-points) on 16 vCPUs.", "r²SCAN relaxation (4 atoms, 9×9×9 k-mesh, spin-polarised, 5 steps): 21 s on 4 vCPUs (Intel Xeon).", "r²SCAN relaxation, 2 runs (spin-polarised): 17 s (8 atoms, 338 k-points, 5 steps) and 20 s (4 atoms, 15×15×15 k-mesh, 4 steps) on 16 vCPUs (Intel Xeon).", "r²SCAN single point with band energies (8 atoms, 864 k-points, bands at 180 k-points, spin-polarised): 15 s on 16 vCPUs (AMD EPYC).", "Together these used 35 vCPU-minutes."]}}